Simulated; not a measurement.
{"material": "amorphous Si₆₆B₃₄ oxynitride with 59% N", "nominal_atomic_percent": {"B": 14.09, "N": 34.55, "O": 24.01, "Si": 27.35}, "how_its_cells_were_made": "The learned potential PET-MAD-S 1.6 cooled 6 melts of about 99 atoms (starting temperature 3800 to 4400 K) at 110 to 120 K/ps, with its pressure corrected to DFT's, to 45% of their starting temperature, and then to 300 K in a few ps. VASP, in r²SCAN+rVV10 without spin, then relaxed each glass's atoms and volume at 0 K. Springs kept the hot anions from pairing. So fast a quench leaves more disorder than a real glass has, and the composition may really crystallise or unmix.", "caution": "Some of these results are doubtful; see the notes after them.", "cell": "Number 1 of 6. One cell's values scatter about the glass's.", "atoms_in_the_cell": {"B": 14, "N": 34, "O": 24, "Si": 27}, "structure": {"method": "A learned potential's quench, last relaxed in r²SCAN+rVV10 by our DFT code.", "cubic_cell_side_angstrom": 10.486, "positions_angstrom": {"B": [[8.88, 8.96, 6.2], [1.71, 4.6, 2.47], [1.04, 3.63, 4.66], [7.67, 1.8, 7.84], [1.89, 7.16, 5.8], [3.06, 5.68, 0.63], [2.79, 2.48, 3.32], [6.98, 0.7, 9.4], [0.92, 8.4, 3.89], [3.23, 0.86, 10.06], [4.62, 9.68, 8.84], [5.29, 6.38, 4.48], [5.38, 6.48, 1.05], [5.77, 5.91, 6.86]], "N": [[4.53, 9.03, 7.4], [7.96, 8.24, 7.16], [1.78, 8.13, 0.55], [2.18, 8.06, 4.67], [2.44, 2.38, 7.64], [8.33, 2.72, 7.12], [5.07, 6.65, 5.84], [7.71, 8.98, 1.21], [1.79, 5.64, 1.43], [4.28, 1.34, 6.3], [7.13, 5.47, 6.64], [0.11, 3.67, 5.8], [8.89, 4.41, 10.45], [3.43, 4.62, 10.26], [8.18, 0.8, 2.86], [8.19, 3.32, 4.49], [0.83, 4.59, 3.59], [0.82, 6.23, 5.71], [1.0, 2.96, 10.33], [0.3, 9.64, 4.06], [2.18, 2.72, 4.63], [8.16, 0.36, 8.31], [6.6, 5.92, 1.23], [6.27, 5.34, 4.05], [0.38, 7.28, 3.11], [9.79, 1.17, 5.01], [10.05, 9.61, 6.77], [3.59, 9.16, 2.3], [4.08, 6.75, 0.86], [4.95, 6.1, 8.09], [2.53, 3.43, 2.24], [4.04, 0.56, 8.95], [4.55, 9.68, 4.51], [10.12, 9.44, 9.64]], "O": [[5.72, 0.3, 2.13], [2.59, 7.14, 6.98], [7.1, 3.39, 2.17], [8.43, 9.21, 4.91], [6.48, 1.79, 8.6], [7.62, 6.52, 9.19], [6.18, 9.83, 9.04], [9.68, 2.82, 2.02], [6.2, 4.38, 9.78], [1.9, 0.33, 5.98], [9.54, 5.97, 7.47], [4.54, 7.0, 3.54], [10.4, 9.68, 1.5], [7.28, 0.99, 0.23], [4.65, 3.45, 8.06], [2.11, 0.21, 0.02], [3.59, 1.4, 3.11], [4.18, 8.86, 9.93], [0.13, 1.39, 8.33], [0.76, 4.33, 8.19], [8.91, 5.86, 4.51], [3.55, 2.03, 0.19], [9.8, 7.21, 0.69], [6.47, 10.37, 6.35]], "Si": [[7.51, 5.22, 10.16], [4.17, 7.38, 7.17], [1.04, 2.75, 8.53], [0.77, 7.06, 1.44], [8.08, 6.57, 7.63], [0.22, 5.05, 6.85], [4.42, 0.03, 2.99], [7.23, 0.04, 1.56], [2.63, 1.78, 6.04], [6.62, 4.85, 2.52], [9.21, 2.61, 5.75], [4.86, 10.21, 6.1], [9.16, 10.4, 3.96], [2.58, 3.26, 0.53], [7.08, 9.61, 7.65], [0.42, 10.47, 5.56], [4.77, 4.68, 9.07], [7.67, 4.91, 5.07], [0.03, 6.0, 4.19], [8.33, 2.53, 2.97], [9.99, 3.42, 0.55], [4.14, 1.93, 7.92], [9.22, 8.78, 0.63], [3.44, 8.4, 0.77], [0.95, 9.6, 0.23], [9.83, 10.43, 8.32], [3.64, 8.37, 3.85]]}}, "density": {"method": "The volume that VASP's r²SCAN+rVV10 gave after the learned potential's quench.", "known_error": "It was 4% from the measured density (root mean square) in 45 oxide glasses and dense films.", "g_per_cm3": 2.55}, "thermal_conductivity": {"method": "Calculated by the harmonic theory of Allen and Feldman, in r²SCAN+rVV10 without spin, by our plane-wave PAW DFT code. That relaxed the cell's atoms again at its volume, to 0.003 eV/Å, and found its force constants by perturbation theory, at 500 eV and Γ. They were interpolated to 4×4×4 wavevectors, with the long-ranged forces of the Born charges. A mode's diffusivity sums its couplings to the others by the heat flux, and we gave that sum's delta function a Gaussian's standard deviation of 1.9 meV, which is four spacings of the lower half of the modes. The modes have Bose–Einstein statistics, and the structure is frozen at every temperature. Anharmonicity, the long free paths of sound waves, any electrons' heat and a film's interfaces are left out.", "known_error": "It usually reads low, and it failed its check on films. For about 55 bulk oxide glasses at room temperature, it gave a median 0.8 of the measured value, and 0.65 to 1.1 for eight in ten. About a quarter of those were measured as diffusivities, which we multiplied by our own heat capacities. For 19 oxide and nitride films the median was 0.8 too, but that range was 0.5 to 1.6, and it predicted the changes between one laboratory's films no better than assuming none. In–Zn and In–Ga–Zn oxides read 0.45 to 0.75, and no oxide of Hf or Zr could be checked. Other temperatures are nearly unchecked, and the cold values can be much lower still, as Si₃N₄'s was at 100 K.", "at_300_k_w_per_m_k": 1.07, "along_x_y_and_z_at_300_k_w_per_m_k": [1.09, 1.04, 1.09], "by_temperature_w_per_m_k": {"100 K": 0.429, "150 K": 0.658, "200 K": 0.834, "250 K": 0.969, "300 K": 1.07, "400 K": 1.22, "500 K": 1.31, "600 K": 1.38}}, "dielectric_response": {"method": "Perturbation theory in r²SCAN+rVV10 by our DFT code, on a shifted 2×2×2 mesh, with the ions' part from the harmonic modes at Γ. One soft mode can dominate that part in a cell.", "known_error": "These weren't themselves checked against measurements. In 356 oxide cells both constants were a median 2% above those of a method in VASP, whose static constant erred by about 25% against measured oxides. That one was 1.6 to 1.8 times too high for five of nine films with much La or Zr, and only 0.4 to 0.6 of the four highest measured constants, those of Nb₂O₅, SrTa₂O₆, LaLuO₃ and a bismuth borate.", "electronic_dielectric_constant": 3.19, "static_dielectric_constant": 6.62, "mean_born_charges_e": {"B": 2.11, "N": -2.16, "O": -1.86, "Si": 3.27}}, "notes_on_the_results": {"caution": ["In this cell, as last relaxed in r²SCAN+rVV10 by our DFT code, boron has only two neighbours within 2 Å at 1 of 14 sites. The learned potential's fast quench often leaves such atoms, which a real glass needn't have. In r²SCAN+rVV10, cells with them typically have a harmonic mode at 1,800 to 2,100 cm⁻¹, which cells without them lack."]}, "run_times": ["r²SCAN+rVV10 relaxation, perturbation theory with a field and Allen–Feldman sums in our DFT code (99 atoms): 346 s on 16 vCPUs (AMD EPYC)."]}